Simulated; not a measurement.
{"formula": "K2SrZrSe4", "space_group": "P2/m", "property": "effective masses", "method": {"name": "r²SCAN+rVV10 without spin–orbit coupling or phonons, as the bare bands' conductivity masses, averaged over each edge's carriers at 300 K", "program": "The DFT code and BoltzTraP2 26.3.1", "known_error": "In our tests against HSE06 with spin–orbit coupling, r²SCAN's mean masses were 8% off for the electrons of 12 semiconductors and 13% off for the holes of nine, which were mostly too light."}, "notes": ["A carrier's mass is the harmonic mean over directions.", "The distance to the next band is the least at one k-point, among the states within 0.1 eV of the edge."], "caution": "The crystal's structure or ground state is in some doubt; see the notes after the results.", "structure": {"cell": {"a": 7.411, "b": 4.153, "c": 7.875, "beta": 107.21}, "sites": [["K", "1a", 0, 0, 0], ["K", "1e", 0.5, 0.5, 0], ["Sr", "1f", 0, 0.5, 0.5], ["Zr", "1g", 0.5, 0, 0.5], ["Se", "2m", 0.2726, 0, 0.7096], ["Se", "2n", 0.2919, 0.5, 0.2979]], "relaxed_in": "r²SCAN+rVV10", "starting_structure": "a calculated one from the Alexandria database"}, "values": {"electron_mass_mₑ": 0.68, "electron_masses_by_direction_mₑ": {"along b": 0.29, "at 2° from [101]": 1.3, "at 2° from [10−1]": 6.2}, "electron_density_of_states_mass_mₑ": 1.1, "effective_density_of_conduction_states_at_300_K_per_cm3": 3e+19, "conduction_bottom_at": "Γ", "distance_to_the_next_conduction_band_eV": 1.05, "hole_mass_mₑ": 0.59, "hole_masses_by_direction_mₑ": {"along b": 0.28, "at 2° from a": 0.89, "at 2° from the normal to the ab plane": 2.5}, "hole_density_of_states_mass_mₑ": 0.78, "effective_density_of_valence_states_at_300_K_per_cm3": 1.7e+19, "valence_top_at": "Γ", "distance_to_the_next_valence_band_eV": 0.19}, "ground_state": {"method": "r²SCAN+rVV10", "program": "dft", "energy_above_hull_meV_per_atom": 27, "magnetic_order": "none"}, "notes_on_the_results": {"notes": ["The remaining notes are on the crystal's structure and ground state.", "At its size, the gap in r²SCAN+rVV10 is typically 20 to 40% too narrow, by our tests, and can be under half the real one."]}, "run_times": {"this_property": ["r²SCAN+rVV10 single point with band energies (8 atoms, 36 k-points, bands at 72 k-points): 17 s on 4 vCPUs (Intel Xeon).", "r²SCAN+rVV10 single point with band energies, 5 runs (8 atoms, 36 k-points): from 4 s (bands at 121 k-points) to 10 s (bands at 320 k-points) on 16 vCPUs, summing to 36 s.", "BoltzTraP2, band interpolation and Boltzmann transport (8 atoms, 4 bands, 589 irreducible k-points): 26 s on 4 vCPUs (Intel Xeon).", "Together these used 12 vCPU-minutes."]}}